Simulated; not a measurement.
{"formula": "LaSc5Ru4", "space_group": "P4/mmm", "property": "orbital make-up of the electronic states", "method": {"name": "r²SCAN, with Löwdin's projections of the states", "program": "our DFT code", "known_error": "In our tests on 61 crystals, our DFT code and VASP agreed within 0.05 eV on a centre and 1 point on a share nine times in ten, but another choice of orbitals often changes a share by 10 to 60% of itself, and typically moves a centre by 0.1 eV, or by 0.3 for an early metal's d and 0.7 for a metal's p."}, "notes": ["Our DFT code projects the states on free atoms' orbitals, made orthogonal by Löwdin's method, and our own script averages over energy, so counts and shares are approximate.", "A shell's centre is the mean energy of the middle 80% of its filled states, over all its element's atoms, and its marks are the means around their 10% and 90% points. Its count includes its share of the bonds, so a formally empty shell has one too.", "Energies are from the Fermi level, and states are counted down to −12 eV, or −17 for La 5d and Sc 3d. A shell may have gaps between its marks, so its centre is a mean and needn't be a level. Weight in a distant band can pull a mark far out, and the centre too.", "Densities of states are of both spins, and are converged to about 5%, except beside narrow peaks and in dips. Those at the Fermi level are averaged over about 0.1 eV, so beside a steep edge they take in its tail.", "The rest of the states lies in shells that aren't named, such as most elements' outer s, or in no orbital, as between the atoms. Most metals' empty p shells aren't projected on, so their neighbours' counts and shares take in part of that weight.", "The d shells of La and Sc are wide enough to take in part of the neighbours' states, so their weight in the filled states and at the Fermi level can be too high.", "The f shell of La is empty in the free atom, so its count is mixed in from other states, and its weight in the filled states and at the Fermi level depends much on the projection."], "values": {"filled_shells": {"La 5d": {"electrons_per_atom": 2.6, "centre_eV": -1.03, "lower_mark_eV": -2.6, "upper_mark_eV": -0.2}, "La 4f": {"electrons_per_atom": 0.1, "centre_eV": -0.63, "lower_mark_eV": -1.7, "upper_mark_eV": -0.1}, "Sc 3d": {"electrons_per_atom": 1.8, "centre_eV": -1.76, "lower_mark_eV": -3.1, "upper_mark_eV": -0.4}, "Ru 4d": {"electrons_per_atom": 7.6, "centre_eV": -1.79, "lower_mark_eV": -3.0, "upper_mark_eV": -0.6}}, "states_at_the_fermi_level_per_eV_per_atom": 0.73, "mean_states_per_eV_per_atom_in_ranges_from_the_fermi_level": {"−1.5 to 0 eV": 1.33, "−0.3 to 0 eV": 0.69, "0 to 0.3 eV": 0.71, "0 to 1.5 eV": 0.61}, "shares_at_the_fermi_level_percent": {"Sc 3d": 35, "La 5d": 21, "Ru 4d": 20, "La 4f": 3, "the rest": 21}, "states_at_the_fermi_level_per_eV_per_atom_of_its_element": {"La 5d": 1.57, "La 4f": 0.19, "Sc 3d": 0.52, "Ru 4d": 0.36}}, "structure": {"cell": {"a": 3.229, "c": 18.42}, "sites": [["La", "1a", 0, 0, 0], ["Sc", "1d", 0.5, 0.5, 0.5], ["Sc", "2h", 0.5, 0.5, 0.1611], ["Sc", "2h", 0.5, 0.5, 0.3292], ["Ru", "2g", 0, 0, 0.2383], ["Ru", "2g", 0, 0, 0.4133]], "relaxed_in": "r²SCAN", "starting_structure": "a calculated one from the Alexandria database"}, "ground_state": {"method": "r²SCAN", "program": "our DFT code", "energy_above_hull_meV_per_atom": 45, "magnetic_order": "none"}, "notes_on_the_results": {"notes": ["Within 1.5 eV of the Fermi level the density of states, per eV and atom and averaged over about 0.1 eV, is highest (1.75) at −1.00 eV. Within 1.5 eV of the Fermi level it is lowest (0.31) at +0.95 eV."]}, "run_times": {"this_property": ["Our DFT code, r²SCAN single point with density of states (10 atoms, 363 k-points, 1,600-point k-mesh for the density of states): 16 s on 16 vCPUs (AMD EPYC)."]}}